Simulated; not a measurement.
{"formula": "MgSnAsP", "space_group": "I2_12_12_1", "property": "point defect", "of": {"defect": "O on As's site"}, "method": {"name": "HSE06 supercell at one k-point, with the atoms held where r²SCAN+rVV10 left them after a search in PBEsol, and corrected for its size", "program": "VASP 6.6.1, with our DFT code for the band gap and the permittivities, and pydefect 0.10.1 for the correction", "known_error": "Twenty donors' levels were 0.13 eV from measured ones on average, but the eight deeper than 0.1 eV were 0.3 off and the worst 1.2."}, "notes": ["Charges from +1 to −1 were calculated, in a supercell of 48 atoms whose images lie 11.1 Å apart. There, at one mean-value k-point, away from Γ, VASP relaxed eight defect structures with PBEsol, and then, with r²SCAN+rVV10, the best at each charge that the defect held. A relaxation stops, often at its first step in the second functional, once it is predicted to gain under 4 meV more in the first or 8 meV in the second, and that gain is counted. One that runs out of steps may have up to 50 meV left. The size correction (after Kumagai and Oba) uses a static permittivity of 10.9 to 11.8 by axis.", "Only the nearest neighbours are listed, so longer bonds may be left out.", "The remaining notes are on the crystal's structure and ground state.", "The gap in r²SCAN+rVV10 is typically 20 to 30% too narrow, by our tests."], "structure": {"cell": {"a": 5.934, "b": 6.011, "c": 11.674}, "sites": [["Mg", "4c", 0, 0.25, 0.1169], ["Sn", "4c", 0, 0.25, 0.6235], ["As", "4a", 0.7562, 0, 0.25], ["P", "4b", 0.25, 0.9916, 0]], "relaxed_in": "r²SCAN+rVV10", "starting_structure": "a calculated one from the Open Quantum Materials Database"}, "values": {"host_band_gap_eV": 1.71, "stable_charges": [1, 0, -1], "transition_levels": [{"charges": "+1/0", "above_valence_band_eV": 0.61, "below_conduction_band_eV": 1.11}, {"charges": "0/-1", "above_valence_band_eV": 0.93, "below_conduction_band_eV": 0.78}]}, "ground_state": {"method": "r²SCAN+rVV10", "program": "our DFT code", "energy_above_hull_meV_per_atom": 3, "magnetic_order": "none"}, "notes_on_the_results": {"notes": ["VASP then ran HSE06 on three of the defect's structures and on the perfect cell, with the atoms held. Those are the states that were stable in r²SCAN or might become so, and the hybrid hasn't tested any other charge. The valence-band top is the perfect cell's highest level, moved by r²SCAN's step from its k-point to the true top, and the gap of 1.7 eV is HSE06's by our DFT code. These values leave out spin–orbit coupling, which narrows the ground state's gap by 0.04 eV.", "As the Fermi level rises through the gap, the defect's charge goes from +1 to 0, then −1. (+1/0) lies 0.61 eV above the valence-band top and 1.11 eV below the conduction-band bottom. (0/−1) lies 0.93 eV above the valence-band top and 0.78 eV below the conduction-band bottom.", "Counting from the valence-band top, the study from r²SCAN+rVV10's energies, in the same gap, has (+1/0) at 0.58 eV; (0/−1) at 0.91 eV.", "At a charge of +1, it has 2 Mg at 2.14 Å and 2 Sn at 2.33 Å, where As had 2 Mg at 2.60 Å and 2 Sn at 2.60 Å. At a charge of 0, with one unpaired electron and 46% of the atoms' spin on one Sn, it has 2 Mg at 2.01 Å and 1 Sn at 2.08 Å, where As had 2 Mg at 2.60 Å and 2 Sn at 2.60 Å (of which 1 Sn is now 3.15 Å away), and lies 0.6 Å off the site. At a charge of −1, it has 2 Mg at 1.99 Å and 1 Sn at 2.04 Å, where As had 2 Mg at 2.60 Å and 2 Sn at 2.60 Å (of which 1 Sn is now 3.16 Å away), and lies 0.8 Å off the site, and one Mg atom has moved 0.8 Å towards the defect's site."]}, "run_times": {"this_property": ["Our DFT code, r²SCAN single point, 2 runs (8 atoms): 4 s (48 k-points) and 14 s (200 k-points) on 4 vCPUs.", "Our DFT code, r²SCAN single point with band energies, 3 runs (8 atoms): from 5 s (5×5×5 k-mesh, bands at 4 k-points) to 22 s (48 k-points, bands at 76 k-points) on 4 vCPUs, summing to 41 s.", "Our DFT code, HSE06 single point with band energies (8 atoms, 75 k-points, bands at 3 k-points): 69 s on 16 vCPUs (AMD EPYC).", "Our DFT code, r²SCAN DFPT Γ-point phonons, permittivity and Born charges with their ground state (8 atoms, 135 k-points, 540-point k-mesh for the density and further k-points of its own for the field's response): 82 s on 16 vCPUs (AMD EPYC).", "pydefect, finite-size charge corrections, 9 runs: 2 to 3 s each on 4 vCPUs, summing to 20 s.", "Its runs, timed or not, include those on the perfect crystal, and the semilocal search for the defect's structures."]}}